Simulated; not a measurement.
{"formula": "LaNiCuSn2", "space_group": "P4/nmm", "property": "Mössbauer parameters", "of": {"nucleus": "119Sn"}, "method": {"name": "r²SCAN", "program": "dft", "known_error": "In our tests its isomer shifts missed 27 measured ones by 0.12 mm/s on average, and its splittings were typically a quarter off, and too large for tin(II)."}, "notes": ["The parameters are for atoms at rest. Velocities are for the γ ray of 23.87 keV. The splitting has the sign of eQVzz, for the excited level's tabulated quadrupole moment Q of −132 mb (Stone, IAEA, INDC(NDS)-0833, 2021). A site's number counts its element's sites in the structure's order.", "The isomer shift is against CaSnO₃ or SnO₂, from the density at the nucleus by a straight line that is fitted to the measured shifts of 27 sites. How well it ranks similar crystals hasn't been tested.", "Spin–orbit coupling is left out, which can move the gradients at and beside Sn. In our tests it moved some heavy elements' by next to nothing, and Bi's in Bi₂Se₃ by over half."], "structure": {"origin_choice": 2, "cell": {"a": 4.467, "c": 10.42}, "sites": [["La", "2c", 0.25, 0.25, 0.2453], ["Ni", "2c", 0.25, 0.25, 0.6229], ["Cu", "2a", 0.75, 0.25, 0], ["Sn", "2b", 0.75, 0.25, 0.5], ["Sn", "2c", 0.25, 0.25, 0.8655]], "relaxed_in": "r²SCAN", "starting_structure": "a calculated one from the Open Quantum Materials Database"}, "values": {"sites": {"Sn1": {"isomer_shift_mm_per_s": 1.71, "quadrupole_splitting_mm_per_s": 1.11, "Vzz_1e21_V_per_m2": -13.3, "asymmetry": 0, "Vzz_axis": "along c"}, "Sn2": {"isomer_shift_mm_per_s": 1.74, "quadrupole_splitting_mm_per_s": -0.11, "Vzz_1e21_V_per_m2": 1.38, "asymmetry": 0, "Vzz_axis": "along c (towards a neighbouring Ni)"}}, "mean_isomer_shift_mm_per_s": 1.72}, "ground_state": {"method": "r²SCAN", "program": "dft", "energy_above_hull_meV_per_atom": 0, "magnetic_order": "none"}, "notes_on_the_results": {"notes": ["By Löwdin's projections, Sn1's valence shell holds 1.39 s and 2.92 p electrons, of which the p orbital along the axis of Vzz holds 1.11 electrons, and the two across it 0.90 each on average; Sn2's valence shell holds 1.44 s and 3.25 p electrons, of which the p orbital along the axis of Vzz holds 1.06 electrons, and the two across it 1.10 each on average. These counts move charge from anions to cations, so they compare only between sites with like neighbours, and to about 0.03 electron. In our tests such counts followed large changes of a gradient, but not always those of about 10%. In a few test crystals an s electron was worth about +3.6 mm/s of shift, and a p electron −0.4."]}, "run_times": {"this_property": ["r²SCAN single point with electric field gradients (10 atoms, 1,960 k-points): 30 s on 16 vCPUs (AMD EPYC).", "r²SCAN single point with electric field gradients (10 atoms, 864 k-points): 48 s on 4 vCPUs (AMD EPYC).", "r²SCAN single point (10 atoms, 432 k-points): 35 s on 4 vCPUs (AMD EPYC).", "Together these used 14 vCPU-minutes."]}}